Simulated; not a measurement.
{"title": "In in place of Si, by its depth in Si(001)-2×1, with its top two layers of Ge", "sort": "surface segregation", "process": "epitaxy on Si from the vapour, or its doping, pretreatment or contamination", "equation": "In (deep) + Si (shallow) → In (shallow) + Si (deep)", "surface": "Si(001)-2×1, with its top two layers of Ge: rows of dimers, eight to a cell. It is clean.", "series": [{"series": "surface segregation, as the dopant changes (crystal: Si; face: (001)-2×1; cover: none; top layers: with its top two layers of Ge; where the dopant replaces only Si, whose outermost layer is the buried third one)", "what_changes": "the dopant", "here": "In"}, {"series": "surface segregation, as the top layers change (dopant: In; crystal: Si; face: (001)-2×1; cover: none)", "what_changes": "the top layers", "here": "with its top two layers of Ge, where the dopant replaces only Si, whose outermost layer is the buried third one"}], "method": {"slab": "The slab has 14 atomic layers, and was built at the bulk's r²SCAN+rVV10 lattice constants. Its lowest two layers are held, as is the underside's ending of H. The top's reconstruction and cover were chosen, and weren't tested against others. The dopant was relaxed from the lattice's sites. No other form, such as an interstitial, was searched for. For this record DFT relaxed all but the 64 held atoms of the slab's 256 (InGe₃₂Si₁₉₁H₃₂), in a periodic cell of 15.37 by 15.37 Å at 90° (2.36 nm²) that is 32.5 Å high.", "dft": "Plane-wave PAW DFT in our DFT code, with a cutoff of 510 eV (around which the plane waves fade out), the single k-point (0.25, 0.25), Gaussian smearing of 0.02 eV and a dipole correction. Structures were converged on r²SCAN+rVV10's own forces, to 0.03 eV/Å unless a doubt says otherwise, by our optimiser, in which a learned potential only chooses the next point. Each energy is then a single point with a search for lower electronic states, magnetic ones included. The values in HSE06-D3(BJ), rev-vdW-DF2 and RPBE are such single points on r²SCAN+rVV10's structures, and not those methods' own minima or saddles. RPBE has no dispersion term, so can put a state that dispersion binds, as it does a large adsorbed molecule, far too high.", "search": "Each slab was relaxed by DFT from the built lattice, with no search for rebuilt forms, so a lower form may exist. DFT also began from forms that like cases had found.", "warnings": "The optimiser's points go through the program's interface for dynamics, which can warn of a trajectory's energy whenever the search jumps to an unrelated structure. A real change of electronic state at a given structure shows against its single point, and is then listed as a doubt."}, "known_errors": ["This sort of step missed our check against measurements. Against 6 measured segregation enthalpies on Si(001) and Ge(001), r²SCAN+rVV10 was off by 0.29 eV on average (53% of their mean size), and too low in 4. On the same structures the error was 0.30 eV (53%) in HSE06-D3(BJ), 0.26 eV (47%) in rev-vdW-DF2, 0.28 eV (51%) in RPBE. Of 9 differences over 0.3 eV between those cases, r²SCAN+rVV10 had the right sign in 8, and was off by 0.39 eV (72%) on average. The references are all one laboratory's, from growth that may not have reached equilibrium, and no compound was checked.", "On our structures, mostly of non-metals, VASP's single points repeated 133 of r²SCAN+rVV10's barriers to 0.008 eV on average (1% of their mean size), and 159 reaction energies to 0.012 eV (1%). A finer k-mesh moved such values by under 0.01 eV on average (under 1%), and by 0.17 eV at most.", "Segregation energies can depend more on the k-mesh than that average, where the dopant gives a carrier. A dopant can also give its carrier to the surface's own states, and its energy then needn't have levelled off by the deep reference's layer.", "Energies are electronic ones, extrapolated to no smearing, with no zero-point, thermal or entropy terms and no spin–orbit coupling. They hold for this slab and coverage, and the slab's size wasn't varied for this case."], "doubts": ["Some of these results are doubtful; see the notes after them."], "values": [{"quantity": "segregation energy to the third atomic layer (between the dimer rows)", "definition": "The neutral slab's energy with the In atom there, less that with it in the ninth atomic layer, so it's negative where the shallower site is favoured. There is one In atom to 236 Å² of the face, so neither state is the dilute bulk's. A state whose carrier was spread out was also relaxed from the structure and moments of one in which it's trapped.", "eV": {"r²SCAN+rVV10": -0.71, "HSE06-D3(BJ)": -0.65, "rev-vdW-DF2": -0.79, "RPBE": -0.85}, "agreement": "The slab's 3 methods with dispersion agree on the sign, and span 0.14 eV, or 20% of r²SCAN+rVV10's value. RPBE, without dispersion, has the same sign as r²SCAN+rVV10."}, {"quantity": "segregation energy to the third atomic layer (under a dimer row)", "definition": "As for the value before, at this site.", "eV": {"r²SCAN+rVV10": -0.93, "HSE06-D3(BJ)": -0.87, "rev-vdW-DF2": -0.79, "RPBE": -0.76}, "agreement": "The slab's 3 methods with dispersion agree on the sign, and span 0.14 eV, or 15% of r²SCAN+rVV10's value. RPBE, without dispersion, has the same sign as r²SCAN+rVV10."}, {"quantity": "segregation energy to the fourth atomic layer (between the dimer rows)", "definition": "As for the value before, at this site.", "eV": {"r²SCAN+rVV10": -0.43, "HSE06-D3(BJ)": -0.42, "rev-vdW-DF2": -0.48, "RPBE": -0.53}, "agreement": "The slab's 3 methods with dispersion agree on the sign, and span 0.06 eV, or 14% of r²SCAN+rVV10's value. RPBE, without dispersion, has the same sign as r²SCAN+rVV10."}, {"quantity": "segregation energy to the fourth atomic layer (under a dimer row)", "definition": "As for the value before, at this site.", "eV": {"r²SCAN+rVV10": -0.69, "HSE06-D3(BJ)": -0.54, "rev-vdW-DF2": -0.52, "RPBE": -0.52}, "agreement": "The slab's 3 methods with dispersion agree on the sign, and span 0.17 eV, or 25% of r²SCAN+rVV10's value. RPBE, without dispersion, has the same sign as r²SCAN+rVV10."}, {"quantity": "segregation energy to the sixth atomic layer", "definition": "As for the value before, at this site.", "eV": {"r²SCAN+rVV10": -0.11, "HSE06-D3(BJ)": -0.09, "rev-vdW-DF2": -0.15, "RPBE": -0.16}, "agreement": "The slab's 3 methods with dispersion agree on the sign, and span 0.06 eV, or 55% of r²SCAN+rVV10's value. RPBE, without dispersion, has the same sign as r²SCAN+rVV10."}], "notes": ["HSE06-D3(BJ)'s values are less sure, since the program warned of the state “In in the third atomic layer (between the dimer rows)”, the state “In in the fourth atomic layer (between the dimer rows)” and the state “In in the sixth atomic layer” (gap may close)."], "states": {"about": "All of these are r²SCAN+rVV10's, unless a key names another method. An atom's number is its place in the cell, and a bonded neighbour is any atom within about 1.3 times the sum of the covalent radii, which at a saddle can be a mere contact. Bader's charges are left out where their basins were doubtful, and on a slab with covalent bonds between like atoms, where their signs can mislead. Löwdin's are on another scale, and are too positive by the electrons that their orbitals miss, as their mean shows. Atoms' moments are Hirshfeld's. A slab's gap and edges are those of the whole thin slab at its k-points, surface states and underside included, so they aren't the material's own. Those points omit Γ, so they can overstate even the slab's gap, and serve only to compare states. The dipole is the whole cell's, and is positive where its positive end is on top.", "each": [{"state": "In in the third atomic layer (between the dimer rows)", "formula": "InGe₃₂Si₁₉₁H₃₂", "forms_relaxed_by_dft": 3, "bonded_neighbours_Å": {"In38": "Si54 2.56, Si58 2.56, Ge23 2.56, Ge22 2.56"}, "loewdin_charges_e": {"In38": 0.03, "mean of all atoms": 0.04}, "moments_muB": {"cell": 0.99}, "gap_eV": {"r²SCAN+rVV10": 0.08, "HSE06-D3(BJ)": 0.21}, "band_edges_from_the_vacuum_eV": {"HSE06-D3(BJ)": {"highest_filled": -5.04, "lowest_empty": -4.84}}, "dipole_e_Å": 0.0, "positions_Å": "Ge22 3.67 5.60 23.60; Ge23 7.86 5.94 23.60; In38 5.77 5.76 22.13; Si54 5.80 3.74 20.57; Si58 5.73 7.79 20.57"}, {"state": "In in the third atomic layer (under a dimer row)", "formula": "InGe₃₂Si₁₉₁H₃₂", "forms_relaxed_by_dft": 2, "bonded_neighbours_Å": {"In39": "Si55 2.55, Si59 2.61, Ge24 2.74, Ge23 2.77, Ge8 2.98, Ge11 3.04"}, "loewdin_charges_e": {"In39": 0.09, "mean of all atoms": 0.04}, "moments_muB": {"cell": 1.0, "Ge7": 0.37}, "gap_eV": {"r²SCAN+rVV10": 0.48, "HSE06-D3(BJ)": 0.76}, "band_edges_from_the_vacuum_eV": {"r²SCAN+rVV10": {"highest_filled": -4.93, "lowest_empty": -4.45}, "HSE06-D3(BJ)": {"highest_filled": -5.0, "lowest_empty": -4.24}}, "dipole_e_Å": 0.02, "positions_Å": "Ge8 10.85 4.00 24.22; Ge11 8.64 7.67 24.26; Ge23 7.34 5.77 23.83; Ge24 11.76 6.11 23.69; In39 9.54 5.69 22.14; Si55 9.55 3.77 20.45; Si59 9.64 7.73 20.50"}, {"state": "In in the fourth atomic layer (between the dimer rows)", "formula": "InGe₃₂Si₁₉₁H₃₂", "forms_relaxed_by_dft": 3, "bonded_neighbours_Å": {"In58": "Si75 2.53, Si74 2.54, Si42 2.56, Si38 2.56"}, "loewdin_charges_e": {"In58": -0.02, "mean of all atoms": 0.04}, "moments_muB": {"cell": 1.0}, "gap_eV": {"r²SCAN+rVV10": 0.09, "HSE06-D3(BJ)": 0.24}, "band_edges_from_the_vacuum_eV": {"HSE06-D3(BJ)": {"highest_filled": -4.96, "lowest_empty": -4.72}}, "dipole_e_Å": 0.1, "positions_Å": "Si38 5.77 5.62 22.21; Si42 5.77 9.75 22.21; In58 5.81 7.69 20.69; Si74 3.79 7.69 19.14; Si75 7.78 7.69 19.11"}, {"state": "In in the fourth atomic layer (under a dimer row)", "formula": "InGe₃₂Si₁₉₁H₃₂", "forms_relaxed_by_dft": 4, "bonded_neighbours_Å": {"In59": "Si75 2.58, Si76 2.58, Si43 2.77, Si39 2.77"}, "loewdin_charges_e": {"In59": 0.11, "mean of all atoms": 0.04}, "moments_muB": {"cell": 1.0, "Ge3": 0.54, "Ge4": 0.11}, "gap_eV": {"r²SCAN+rVV10": 0.75, "HSE06-D3(BJ)": 1.09}, "band_edges_from_the_vacuum_eV": {"r²SCAN+rVV10": {"highest_filled": -5.01, "lowest_empty": -4.26}, "HSE06-D3(BJ)": {"highest_filled": -5.1, "lowest_empty": -4.02}}, "dipole_e_Å": -0.02, "positions_Å": "Si39 9.61 5.32 22.27; Si43 9.61 10.05 22.26; In59 9.62 7.69 20.83; Si75 7.57 7.69 19.25; Si76 11.67 7.69 19.26"}, {"state": "In in the sixth atomic layer", "formula": "InGe₃₂Si₁₉₁H₃₂", "forms_relaxed_by_dft": 3, "bonded_neighbours_Å": {"In87": "Si103 2.52, Si102 2.52, Si71 2.54, Si75 2.55"}, "loewdin_charges_e": {"In87": -0.03, "mean of all atoms": 0.04}, "moments_muB": {"cell": 0.98}, "gap_eV": {"r²SCAN+rVV10": 0.06, "HSE06-D3(BJ)": 0.2}, "band_edges_from_the_vacuum_eV": {"HSE06-D3(BJ)": {"highest_filled": -5.07, "lowest_empty": -4.87}}, "dipole_e_Å": 0.07, "positions_Å": "Si71 7.61 3.70 19.33; Si75 7.66 7.84 19.33; In87 7.67 5.76 17.86; Si102 5.63 5.77 16.38; Si103 9.74 5.77 16.43"}, {"state": "In in the ninth atomic layer", "formula": "InGe₃₂Si₁₉₁H₃₂", "forms_relaxed_by_dft": 3, "bonded_neighbours_Å": {"In139": "Si123 2.50, Si151 2.51, Si155 2.53, Si122 2.57"}, "loewdin_charges_e": {"In139": -0.03, "mean of all atoms": 0.04}, "moments_muB": {"cell": 1.0, "Si122": 0.11}, "gap_eV": {"r²SCAN+rVV10": 0.1, "HSE06-D3(BJ)": 0.27}, "band_edges_from_the_vacuum_eV": {"HSE06-D3(BJ)": {"highest_filled": -5.13, "lowest_empty": -4.86}}, "dipole_e_Å": 0.09, "positions_Å": "Si122 5.61 7.71 15.21; Si123 9.75 7.69 15.27; In139 7.74 7.68 13.78; Si151 7.68 5.64 12.33; Si155 7.67 9.75 12.33"}]}, "notes_on_the_results": {"doubts": ["In the deep reference the dopant's carrier is spread out, while with the dopant in some shallower sites it's trapped on one other atom. Those values include that trapping, which a hybrid tends to favour.", "The slab is bonded otherwise in the state “In in the third atomic layer (under a dimer row)” than in “In in the ninth atomic layer” (Ge8–In39 and Ge11–In39 formed), so the energy between them includes that rebuilding.", "The slab is bonded otherwise in the state “In in the fourth atomic layer (under a dimer row)” than in “In in the ninth atomic layer” (Ge7–Si39, Ge8–Si39, Ge15–Si43 and Ge16–Si43 formed), so the energy between them includes that rebuilding."]}, "run_times": ["a run of our DFT code that needed more memory, 5 runs (256 atoms): 671 to 1,075 s each on 16 vCPUs (AMD EPYC, Intel Xeon).", "r²SCAN+rVV10 relaxation in our DFT code, with the learned potential PET-MAD choosing the steps, 5 runs (256 atoms): 351 to 2,130 s each on 32 vCPUs (AMD EPYC, Intel Xeon).", "r²SCAN+rVV10 single point in our DFT code, with a search for lower electronic states, 18 runs (256 atoms): 407 to 1,693 s each on 16 vCPUs (AMD EPYC, Intel Xeon, Intel Xeon 6975P-C).", "r²SCAN+rVV10 relaxation in our DFT code, with the learned potential PET-MAD choosing the steps, 13 runs (256 atoms): 662 to 2,373 s each on 16 vCPUs (AMD EPYC, Intel Xeon).", "rev-vdW-DF2 single point in our DFT code, with a search for lower electronic states, 6 runs (256 atoms): 381 to 1,468 s each on 16 vCPUs (AMD EPYC, Intel Xeon, Intel Xeon 6975P-C).", "RPBE single point in our DFT code, with a search for lower electronic states, 6 runs (256 atoms): 337 to 917 s each on 16 vCPUs (AMD EPYC, AMD EPYC 9755, Intel Xeon).", "HSE06-D3(BJ) single point in our DFT code, with a search for lower electronic states (256 atoms): 1,039 s on 32 vCPUs (AMD EPYC).", "HSE06-D3(BJ) single point in our DFT code, with a search for lower electronic states, 5 runs (256 atoms): 42 to 69 s each on one H100."]}